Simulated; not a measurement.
{"subject": "A step of wet etching: the Si–N bond of Si(NH₂)₃–NH₂, attacked in water by H₃O⁺ (hydrolysis), with 6 further water molecules", "context": "The cluster is a free molecule that stands for one site of silicon nitride, with no lattice to hold it. The etchant is met in acid baths. Clusters and etchants are crossed systematically, so this needn't be a workable etch, and one step's rate isn't a film's etch rate.", "cluster_smiles": "N[Si:1](N)(N)[NH2:2]", "etchant_smiles": "[OH3+:3]", "numbered_atoms": "1 is the centre, 2 leaves it, and 3 or an atom like it attacks. Protons on N, O, S and halogens are free to move, so the names are of the starting forms.", "total_charge": 1, "method": {"search": "A learned potential (OrbMol-v2), with a correction for the solvent that we fitted to DFT, searched at random for the complexes, intermediates and saddles, with protons passing directly or by way of the other molecules. It kept only paths on which the named etchant breaks the named bond, though a water may bind the centre too, and which leave the cluster's other bonds whole. So an attack by another of the molecules, on another bond or on a capping group may be faster. Most of that search ran on a quicker network that we taught to copy the potential, which then refined the lowest. All structures are closed shells, so no path by way of radicals, or of the solid's own electrons and holes, was searched.", "structures_and_vibrations": "B3LYP-D4 in PySCF, in a C-PCM continuum of water with SMD's radii (but at least 2 Å for metals), then converged the lowest candidates, followed each saddle downhill to both its ends by relaxations in short steps, and gave the vibrations, by differences of its forces. Its basis is def2-SVP on H to F, and def2-TZVP on heavier atoms without the main groups' f functions, with diffuse functions on N, chalcogens and halogens. Every structure, vibration and energy here is from DFT or beyond. ", "energies": "Final energies are single points by PySCF, in the def2-TZVPD basis with density fitting, in SMD's continuum of water at 25 °C, with SMD18's radii for Br and I and at least 2 Å for each metal. Elements past Kr have def2's scalar-relativistic core potentials, and there is no other relativity, no spin–orbit coupling and no counterpoise correction. The second continuum is C-PCM, with 1.2 times the van der Waals radii (1.32 Å for H, and at least 2.4 Å for metals) and no surface tensions. The values in a vacuum are on the same structures. There most ions with two or more negative charges don't bind their last electrons, which only the basis holds in. CCSD(T) is a composite estimate of its basis limit in a vacuum, with ωB97M-V's solvation energy added: Hartree–Fock in quadruple zeta, MP2's correlation extrapolated from triple and quadruple zeta (both by PySCF), and Psi4's DLPNO-CCSD(T) less its local MP2 in triple zeta, with its normal cut-offs, but for a tight one on pairs and looser ones on triples. The bases are jun-cc-pV(n+d)Z for H, B to F and Al to Cl, cc-pwCVnZ for the d block, and aug-cc-pwCVnZ less its highest diffuse shell for the heavier p block, with core potentials from Cu on. The d block's outer cores and the heavier p block's d shells are correlated, and other cores are frozen. On 14 small reactions of ours, the local approximation was 0.014 eV (0.6% of their mean size) from canonical CCSD(T) on average, and at most 0.04 eV (3%), and bound every complex a little too weakly.", "charges_and_bond_orders": "Charges, Wiberg's bond orders (both in intrinsic atomic orbitals) and frontier levels are ωB97M-V's in SMD. Atoms are numbered by their lines in that point's own structure, and angles are in degrees.", "free_energies": "A free energy adds to each method's energy the zero-point and thermal terms of a rigid rotor and harmonic oscillator, with Grimme's free-rotor entropy for soft modes, at 1 mol/L. Each state is the lowest arrangement that was found for it, with no symmetry number or entropy of conformers, so values are for one bond. Changes of conformer and of hydrogen bonds, the moves of protons away from an intermediate's centre or within the reactants' and products' complexes, and a metal's uptake of water are all taken to be fast.", "barriers_and_rates": "The barrier is the largest rise in free energy along the path, from the separate reactants, their complex, or any intermediate that is reached before that rise's top. B3LYP-D4, with estimated thermal terms, judges which minima off the path are so reached. But where such a minimum seemed deep enough to raise the barrier, and its way in lay within about 30 kJ/mol of that top, ωB97M-V at 25 °C settles it for all methods. Every method's barrier is along the path that is lowest by ωB97M-V, which needn't be its own lowest. Rates are Eyring's, with no tunnelling or recrossing. The continuum is that of pure water at 25 °C at every temperature, which is a rough stand-in for a hot or concentrated bath, and its own entropy is counted in the energy. Bringing molecules together costs a gas's entropy here, so a barrier from the separate reactants probably grows too fast with temperature, by roughly 15 kJ/mol in 100 K, and these rates give no reliable activation energy."}, "known_errors": "These calculations missed their check against measurements, in every method. On 31 measured rates of molecules in water, ωB97M-V's barriers are 13 kJ/mol (17%) off on average, which is over a hundredfold in rate. It orders 49 of 53 clearly different pairs of molecules' rates rightly, but its differences are about as far off as the measured ones are large. Against 19 etch rates of Si, Ge and their compounds, each taken as one site's barrier, it's 27 kJ/mol (30%) off, and orders only 16 of 21 clear pairs rightly, so it doesn't predict selectivities. Its 22 activation energies are 30 kJ/mol (51%) too low on average. No molecule tested an oxidation, fluoride's attack on Si, or any bond of Si or Ge but Si–O, and nothing tested HfO₂, ZrO₂, a low-k film or any III–V compound but AlN. For Si–N bonds, ωB97M-V's barriers are 38 kJ/mol (40%) too low on average against six etch rates of silicon nitride, and they wrongly make it faster than silica in dilute HF. Water's own path also runs in such a bath, so a barrier above water's doesn't mean that this etchant slows the step. In our own tests, three new searches in place of the one, with an earlier and less thorough way of following them up, moved 102 barriers by 4 kJ/mol (6%) on average, 13 of them by over 10, and by at most 26. Converging and vibrating the structures again in a triple-zeta basis on every atom moved 21 smaller cases' barriers by 1.2 kJ/mol (1.4%) on average, and by at most 4. The forces leave out the grid's response. Adding it, on a finer grid, moved 34 structures' free energies by 0.3 kJ/mol on average (0.4% of a typical barrier), and by at most 3.", "separate_reactants": {"about": "The zero of every level is the cluster alone at 1 mol/L, and the etchant together with its waters at 1 mol/L, each in the continuum. The etchant's waters are arranged as in a further search, for forms with fewer hydrogen bonds, whose softer vibrations lower the free energy. ", "cluster": {"centre": "Si2", "centre's_charge": 1.73, "centre's_neighbours": [{"atoms": "Si2–N5", "group": "NH₂, which leaves", "length_ang": 1.724, "bond_order": 0.8, "charge": -1.06, "hydrogen_bonds_accepted": 0}, {"atoms": "Si2–N1", "group": "NH₂", "length_ang": 1.724, "bond_order": 0.8, "charge": -1.06, "hydrogen_bonds_accepted": 0, "angle_from_the_leaving_atom": 103}, {"atoms": "Si2–N3", "group": "NH₂", "length_ang": 1.724, "bond_order": 0.8, "charge": -1.06, "hydrogen_bonds_accepted": 0, "angle_from_the_leaving_atom": 103}, {"atoms": "Si2–N4", "group": "NH₂", "length_ang": 1.724, "bond_order": 0.8, "charge": -1.06, "hydrogen_bonds_accepted": 0, "angle_from_the_leaving_atom": 123}], "highest_filled_eV": -9.204, "lowest_empty_eV": 0.841}, "etchant_with_its_waters": {"molecules": "H₃O⁺ + 6 H₂O", "highest_filled_eV": -11.662, "imaginary_modes_counted_as_real_per_cm": ["61i", "9i"]}}, "mechanism": "associative: the centre takes a new group, and the bond breaks afterwards", "lowest_path_found": [{"point": "the reactants' complex", "molecules": "SiH₉N₄⁺ + 7 H₂O", "free_energy_at_25_C_kJ_per_mol": {"ωB97M-V": -20.6, "PBE0-D3(BJ)": -30.9, "r²SCAN-D4": -26.2, "LC-ωPBE-D3(BJ)": -21.8, "ωB97M-V in C-PCM": -22.2}, "energy_without_thermal_terms_by_ωB97M-V_kJ_per_mol": -102.8, "centre": "Si2", "centre's_charge": 1.79, "centre's_neighbours": [{"atoms": "Si2–N5", "group": "NH₂, which leaves", "length_ang": 1.712, "bond_order": 0.82, "charge": -1.02, "hydrogen_bonds_accepted": 1}, {"atoms": "Si2–N1", "group": "NH₃", "length_ang": 1.832, "bond_order": 0.56, "charge": -0.81, "hydrogen_bonds_accepted": 0, "angle_from_the_leaving_atom": 105}, {"atoms": "Si2–N3", "group": "NH₂", "length_ang": 1.688, "bond_order": 0.89, "charge": -1.05, "hydrogen_bonds_accepted": 0, "angle_from_the_leaving_atom": 108}, {"atoms": "Si2–N4", "group": "NH₂", "length_ang": 1.714, "bond_order": 0.82, "charge": -1.02, "hydrogen_bonds_accepted": 1, "angle_from_the_leaving_atom": 116}]}, {"point": "saddle 1", "what": "Between the two ends of its descents, Si2–O8 forms.", "unstable_mode_per_cm": "40i", "that_mode_mostly_changes": ["Si2–O8"], "free_energy_at_25_C_kJ_per_mol": {"ωB97M-V": -5.2, "PBE0-D3(BJ)": -10.0, "r²SCAN-D4": -8.7, "LC-ωPBE-D3(BJ)": -7.7, "ωB97M-V in C-PCM": 2.1}, "energy_without_thermal_terms_by_ωB97M-V_kJ_per_mol": -86.3, "centre": "Si2", "centre's_charge": 1.75, "centre's_neighbours": [{"atoms": "Si2–N5", "group": "NH₃, which leaves", "length_ang": 1.846, "bond_order": 0.58, "charge": -0.79, "hydrogen_bonds_accepted": 0}, {"atoms": "Si2–N1", "group": "NH₂", "length_ang": 1.725, "bond_order": 0.8, "charge": -1.0, "hydrogen_bonds_accepted": 1, "angle_from_the_leaving_atom": 98}, {"atoms": "Si2–N3", "group": "NH₂", "length_ang": 1.723, "bond_order": 0.8, "charge": -1.0, "hydrogen_bonds_accepted": 1, "angle_from_the_leaving_atom": 100}, {"atoms": "Si2–N4", "group": "NH₂", "length_ang": 1.722, "bond_order": 0.81, "charge": -1.0, "hydrogen_bonds_accepted": 1, "angle_from_the_leaving_atom": 100}, {"atoms": "Si2–O8", "group": "OH₂", "length_ang": 2.579, "bond_order": 0.13, "charge": -0.78, "hydrogen_bonds_accepted": 0, "angle_from_the_leaving_atom": 178}]}, {"point": "intermediate 1", "what": "an adduct", "molecules": "SiH₁₁N₄O⁺ + 6 H₂O", "free_energy_at_25_C_kJ_per_mol": {"ωB97M-V": -25.5, "PBE0-D3(BJ)": -32.5, "r²SCAN-D4": -35.4, "LC-ωPBE-D3(BJ)": -31.4, "ωB97M-V in C-PCM": -19.5}, "energy_without_thermal_terms_by_ωB97M-V_kJ_per_mol": -119.1, "centre": "Si2", "centre's_charge": 1.72, "centre's_neighbours": [{"atoms": "Si2–N5", "group": "NH₃, which leaves", "length_ang": 1.957, "bond_order": 0.46, "charge": -0.77, "hydrogen_bonds_accepted": 0}, {"atoms": "Si2–N1", "group": "NH₂", "length_ang": 1.744, "bond_order": 0.76, "charge": -1.0, "hydrogen_bonds_accepted": 1, "angle_from_the_leaving_atom": 91}, {"atoms": "Si2–N3", "group": "NH₂", "length_ang": 1.744, "bond_order": 0.76, "charge": -1.0, "hydrogen_bonds_accepted": 1, "angle_from_the_leaving_atom": 91}, {"atoms": "Si2–N4", "group": "NH₂", "length_ang": 1.747, "bond_order": 0.76, "charge": -1.0, "hydrogen_bonds_accepted": 1, "angle_from_the_leaving_atom": 91}, {"atoms": "Si2–O8", "group": "OH₂", "length_ang": 1.898, "bond_order": 0.42, "charge": -0.72, "hydrogen_bonds_accepted": 0, "angle_from_the_leaving_atom": 179}]}, {"point": "saddle 2", "what": "Between the two ends of its descents, H30 moves from O10 to O9.", "unstable_mode_per_cm": "335i", "that_mode_mostly_changes": ["O10–H30", "O9–H30"], "free_energy_at_25_C_kJ_per_mol": {"ωB97M-V": -15.0, "PBE0-D3(BJ)": -24.7, "r²SCAN-D4": -32.5, "LC-ωPBE-D3(BJ)": -18.1, "ωB97M-V in C-PCM": -12.2}, "energy_without_thermal_terms_by_ωB97M-V_kJ_per_mol": -106.9, "note": "By ωB97M-V, with the thermal terms, it lies under a neighbouring minimum, and so is no barrier from that side.", "centre": "Si2", "centre's_charge": 1.72, "centre's_neighbours": [{"atoms": "Si2–N5", "group": "NH₃, which leaves", "length_ang": 2.045, "bond_order": 0.39, "charge": -0.77, "hydrogen_bonds_accepted": 0}, {"atoms": "Si2–N1", "group": "NH₂", "length_ang": 1.761, "bond_order": 0.73, "charge": -1.0, "hydrogen_bonds_accepted": 1, "angle_from_the_leaving_atom": 88}, {"atoms": "Si2–N3", "group": "NH₂", "length_ang": 1.726, "bond_order": 0.81, "charge": -1.04, "hydrogen_bonds_accepted": 0, "angle_from_the_leaving_atom": 88}, {"atoms": "Si2–N4", "group": "NH₂", "length_ang": 1.765, "bond_order": 0.72, "charge": -1.0, "hydrogen_bonds_accepted": 1, "angle_from_the_leaving_atom": 87}, {"atoms": "Si2–O10", "group": "OH", "length_ang": 1.792, "bond_order": 0.52, "charge": -0.82, "hydrogen_bonds_accepted": 1, "angle_from_the_leaving_atom": 178}], "other_changing_bonds": [{"atoms": "O9–H30", "length_ang": 1.142, "bond_order": 0.49}, {"atoms": "O10–H30", "length_ang": 1.293, "bond_order": 0.35}]}, {"point": "intermediate 2", "what": "an adduct", "molecules": "SiH₁₀N₄O + H₃O⁺ + 5 H₂O", "free_energy_at_25_C_kJ_per_mol": {"ωB97M-V": -9.0, "PBE0-D3(BJ)": -21.8, "r²SCAN-D4": -29.4, "LC-ωPBE-D3(BJ)": -12.4, "ωB97M-V in C-PCM": -4.0}, "energy_without_thermal_terms_by_ωB97M-V_kJ_per_mol": -108.3, "centre": "Si2", "centre's_charge": 1.73, "centre's_neighbours": [{"atoms": "Si2–N5", "group": "NH₃, which leaves", "length_ang": 2.072, "bond_order": 0.38, "charge": -0.77, "hydrogen_bonds_accepted": 0}, {"atoms": "Si2–N1", "group": "NH₂", "length_ang": 1.767, "bond_order": 0.71, "charge": -0.99, "hydrogen_bonds_accepted": 1, "angle_from_the_leaving_atom": 86}, {"atoms": "Si2–N3", "group": "NH₂", "length_ang": 1.765, "bond_order": 0.72, "charge": -0.99, "hydrogen_bonds_accepted": 1, "angle_from_the_leaving_atom": 86}, {"atoms": "Si2–N4", "group": "NH₂", "length_ang": 1.728, "bond_order": 0.81, "charge": -1.04, "hydrogen_bonds_accepted": 0, "angle_from_the_leaving_atom": 87}, {"atoms": "Si2–O8", "group": "OH", "length_ang": 1.777, "bond_order": 0.55, "charge": -0.86, "hydrogen_bonds_accepted": 2, "angle_from_the_leaving_atom": 178}]}, {"point": "saddle 3", "what": "Between the two ends of its descents, H25 moves from O7 to O11 and H33 moves from O11 to N3.", "unstable_mode_per_cm": "594i", "that_mode_mostly_changes": ["O11–H25", "O7–H25"], "free_energy_at_25_C_kJ_per_mol": {"ωB97M-V": -12.2, "PBE0-D3(BJ)": -27.1, "r²SCAN-D4": -35.4, "LC-ωPBE-D3(BJ)": -17.5, "ωB97M-V in C-PCM": -7.5}, "energy_without_thermal_terms_by_ωB97M-V_kJ_per_mol": -105.0, "note": "By ωB97M-V, with the thermal terms, it lies under a neighbouring minimum, and so is no barrier from that side.", "centre": "Si2", "centre's_charge": 1.73, "centre's_neighbours": [{"atoms": "Si2–N5", "group": "NH₃, which leaves", "length_ang": 2.073, "bond_order": 0.38, "charge": -0.77, "hydrogen_bonds_accepted": 0}, {"atoms": "Si2–N1", "group": "NH₂", "length_ang": 1.767, "bond_order": 0.72, "charge": -0.99, "hydrogen_bonds_accepted": 1, "angle_from_the_leaving_atom": 86}, {"atoms": "Si2–N3", "group": "NH₂", "length_ang": 1.773, "bond_order": 0.7, "charge": -0.98, "hydrogen_bonds_accepted": 1, "angle_from_the_leaving_atom": 86}, {"atoms": "Si2–N4", "group": "NH₂", "length_ang": 1.725, "bond_order": 0.82, "charge": -1.04, "hydrogen_bonds_accepted": 0, "angle_from_the_leaving_atom": 87}, {"atoms": "Si2–O8", "group": "OH", "length_ang": 1.772, "bond_order": 0.55, "charge": -0.86, "hydrogen_bonds_accepted": 2, "angle_from_the_leaving_atom": 177}], "other_changing_bonds": [{"atoms": "O7–H25", "length_ang": 1.179, "bond_order": 0.45}, {"atoms": "O11–H25", "length_ang": 1.248, "bond_order": 0.39}, {"atoms": "O11–H33", "length_ang": 1.031, "bond_order": 0.66}]}, {"point": "intermediate 3", "what": "an adduct", "molecules": "SiH₁₁N₄O⁺ + 6 H₂O", "free_energy_at_25_C_kJ_per_mol": {"ωB97M-V": -86.3, "PBE0-D3(BJ)": -89.9, "r²SCAN-D4": -94.4, "LC-ωPBE-D3(BJ)": -90.1, "ωB97M-V in C-PCM": -80.9}, "energy_without_thermal_terms_by_ωB97M-V_kJ_per_mol": -185.3, "note": "It's the same molecule as intermediate 4, but for its conformer and any protons away from the centre, with a like group named as the one that leaves. So no saddle need be crossed between them.", "centre": "Si2", "centre's_charge": 1.74, "centre's_neighbours": [{"atoms": "Si2–N5", "group": "NH₃, which leaves", "length_ang": 1.953, "bond_order": 0.46, "charge": -0.77, "hydrogen_bonds_accepted": 0}, {"atoms": "Si2–N1", "group": "NH₂", "length_ang": 1.742, "bond_order": 0.76, "charge": -1.01, "hydrogen_bonds_accepted": 1, "angle_from_the_leaving_atom": 90}, {"atoms": "Si2–N3", "group": "NH₂", "length_ang": 1.742, "bond_order": 0.77, "charge": -1.01, "hydrogen_bonds_accepted": 1, "angle_from_the_leaving_atom": 91}, {"atoms": "Si2–N4", "group": "NH₃", "length_ang": 1.976, "bond_order": 0.45, "charge": -0.77, "hydrogen_bonds_accepted": 0, "angle_from_the_leaving_atom": 179}, {"atoms": "Si2–O12", "group": "OH", "length_ang": 1.668, "bond_order": 0.72, "charge": -0.9, "hydrogen_bonds_accepted": 1, "angle_from_the_leaving_atom": 88}]}, {"point": "saddle 4", "what": "Between the two ends of its descents, Si2–N5 breaks.", "unstable_mode_per_cm": "59i", "that_mode_mostly_changes": ["Si2–N5"], "free_energy_at_25_C_kJ_per_mol": {"ωB97M-V": -49.6, "PBE0-D3(BJ)": -51.7, "r²SCAN-D4": -55.1, "LC-ωPBE-D3(BJ)": -46.7, "ωB97M-V in C-PCM": -53.8}, "energy_without_thermal_terms_by_ωB97M-V_kJ_per_mol": -126.1, "centre": "Si2", "centre's_charge": 1.81, "centre's_neighbours": [{"atoms": "Si2–N5", "group": "NH₃, which leaves", "length_ang": 3.068, "bond_order": 0.06, "charge": -0.86, "hydrogen_bonds_accepted": 0}, {"atoms": "Si2–N1", "group": "NH₂", "length_ang": 1.72, "bond_order": 0.8, "charge": -1.01, "hydrogen_bonds_accepted": 1, "angle_from_the_leaving_atom": 77}, {"atoms": "Si2–N3", "group": "NH₃", "length_ang": 1.839, "bond_order": 0.56, "charge": -0.8, "hydrogen_bonds_accepted": 0, "angle_from_the_leaving_atom": 179}, {"atoms": "Si2–N4", "group": "NH₂", "length_ang": 1.692, "bond_order": 0.87, "charge": -1.04, "hydrogen_bonds_accepted": 0, "angle_from_the_leaving_atom": 78}, {"atoms": "Si2–O9", "group": "OH", "length_ang": 1.628, "bond_order": 0.78, "charge": -0.9, "hydrogen_bonds_accepted": 1, "angle_from_the_leaving_atom": 77}]}, {"point": "the products' complex", "molecules": "SiH₁₂N₃O₃⁺ + NH₃ + 4 H₂O", "free_energy_at_25_C_kJ_per_mol": {"ωB97M-V": -148.5, "PBE0-D3(BJ)": -143.3, "r²SCAN-D4": -155.7, "LC-ωPBE-D3(BJ)": -151.3, "ωB97M-V in C-PCM": -144.1}, "energy_without_thermal_terms_by_ωB97M-V_kJ_per_mol": -248.5, "centre": "Si2", "centre's_charge": 1.78, "centre's_neighbours": [{"atoms": "Si2–N5", "group": "NH₃, which leaves", "length_ang": 5.274, "bond_order": 0, "charge": -0.83, "hydrogen_bonds_accepted": 1}, {"atoms": "Si2–N1", "group": "NH₃", "length_ang": 1.981, "bond_order": 0.43, "charge": -0.76, "hydrogen_bonds_accepted": 0}, {"atoms": "Si2–N3", "group": "NH₃", "length_ang": 1.962, "bond_order": 0.45, "charge": -0.75, "hydrogen_bonds_accepted": 0}, {"atoms": "Si2–N4", "group": "NH₃", "length_ang": 1.949, "bond_order": 0.47, "charge": -0.76, "hydrogen_bonds_accepted": 0}, {"atoms": "Si2–O6", "group": "OH", "length_ang": 1.747, "bond_order": 0.59, "charge": -0.9, "hydrogen_bonds_accepted": 1}, {"atoms": "Si2–O9", "group": "OH", "length_ang": 1.742, "bond_order": 0.6, "charge": -0.9, "hydrogen_bonds_accepted": 1}, {"atoms": "Si2–O11", "group": "OH", "length_ang": 1.729, "bond_order": 0.61, "charge": -0.96, "hydrogen_bonds_accepted": 0}]}], "barrier": {"at_25_C_kJ_per_mol": {"ωB97M-V": 38.8, "PBE0-D3(BJ)": 40.1, "r²SCAN-D4": 42.0, "LC-ωPBE-D3(BJ)": 43.4, "ωB97M-V in C-PCM": 30.6}, "range_over_the_methods_kJ_per_mol": 12.8, "that_range_as_percent_of_ωB97M-V's_barrier": 33, "by_ωB97M-V_it_runs": "from intermediate 4, a side well that is reached more easily than that top, to saddle 4", "its_parts_by_ωB97M-V_kJ_per_mol": {"energy_in_a_vacuum": 24.5, "the_continuum": 42.0, "zero_point_energy": -19.7, "thermal_enthalpy": 5.7, "minus_T_times_entropy": -13.7}, "the_same_rise_by_the_structures'_B3LYP-D4_kJ_per_mol": 25.4}, "rates": [{"celsius": 25, "barrier_by_ωB97M-V_kJ_per_mol": 38.8, "log10_of_the_rate_per_second_with_1_mol_per_L_of_etchant": {"ωB97M-V": 6.0, "PBE0-D3(BJ)": 5.8, "r²SCAN-D4": 5.4, "LC-ωPBE-D3(BJ)": 5.2, "ωB97M-V in C-PCM": 7.4}}, {"celsius": 80, "barrier_by_ωB97M-V_kJ_per_mol": 36.8, "log10_of_the_rate_per_second_with_1_mol_per_L_of_etchant": {"ωB97M-V": 7.4, "PBE0-D3(BJ)": 7.2, "r²SCAN-D4": 7.0, "LC-ωPBE-D3(BJ)": 6.7, "ωB97M-V in C-PCM": 8.6}}, {"celsius": 160, "barrier_by_ωB97M-V_kJ_per_mol": 34.0, "log10_of_the_rate_per_second_with_1_mol_per_L_of_etchant": {"ωB97M-V": 8.9, "PBE0-D3(BJ)": 8.7, "r²SCAN-D4": 8.5, "LC-ωPBE-D3(BJ)": 8.2, "ωB97M-V in C-PCM": 9.2}}], "other_minima": [{"point": "intermediate 4", "what": "an adduct", "molecules": "SiH₁₁N₄O⁺ + 6 H₂O", "free_energy_at_25_C_kJ_per_mol": {"ωB97M-V": -88.4, "PBE0-D3(BJ)": -91.8, "r²SCAN-D4": -97.0, "LC-ωPBE-D3(BJ)": -90.2, "ωB97M-V in C-PCM": -84.4}, "energy_without_thermal_terms_by_ωB97M-V_kJ_per_mol": -192.6, "note": "It's the same molecule as intermediate 3, but for its conformer and any protons away from the centre, with a like group named as the one that leaves. So no saddle need be crossed between them.", "centre": "Si2", "centre's_charge": 1.74, "centre's_neighbours": [{"atoms": "Si2–N5", "group": "NH₂, which leaves", "length_ang": 1.741, "bond_order": 0.77, "charge": -1.01, "hydrogen_bonds_accepted": 1}, {"atoms": "Si2–N1", "group": "NH₃", "length_ang": 1.981, "bond_order": 0.43, "charge": -0.76, "hydrogen_bonds_accepted": 0, "angle_from_the_leaving_atom": 90}, {"atoms": "Si2–N3", "group": "NH₂", "length_ang": 1.743, "bond_order": 0.77, "charge": -1.0, "hydrogen_bonds_accepted": 1, "angle_from_the_leaving_atom": 126}, {"atoms": "Si2–N4", "group": "NH₃", "length_ang": 1.955, "bond_order": 0.47, "charge": -0.77, "hydrogen_bonds_accepted": 0, "angle_from_the_leaving_atom": 90}, {"atoms": "Si2–O9", "group": "OH", "length_ang": 1.667, "bond_order": 0.71, "charge": -0.9, "hydrogen_bonds_accepted": 1, "angle_from_the_leaving_atom": 118}]}], "net_reaction": {"about": "That bond's reaction with the neutral reagent, between separate molecules in the continuum with no explicit water, each at 1 mol/L but for water, which is pure. Against eight measured equilibria, ωB97M-V's net reactions are 28 kJ/mol (109%) too favourable for the four in which HF replaces a borate's OH, and 6 (47%) off on average for the rest.", "smiles": "N[Si](N)(N)N + O >> N + N[Si](N)(N)O", "free_energy_at_25_C_kJ_per_mol": {"ωB97M-V": -51.2, "PBE0-D3(BJ)": -48.8, "r²SCAN-D4": -53.6, "LC-ωPBE-D3(BJ)": -48.7, "CCSD(T)": -50.5, "ωB97M-V in C-PCM": -54.9}, "energy_without_thermal_terms_by_ωB97M-V_kJ_per_mol": -41.9}, "other_saddles_or_held_points": {"about": "These are the structures' own B3LYP-D4 energies, with no thermal terms, above the reactants' complex. None is on the paths above.", "list": [{"between": ["intermediate 4", "an adduct"], "is_a_saddle": true, "energy_kJ_per_mol": -33.6, "changing_bonds_ang": ["N–H 1.19", "O–H 1.35"]}, {"between": ["intermediate 3", "an adduct"], "is_a_saddle": true, "energy_kJ_per_mol": -21.2, "changing_bonds_ang": ["N–H 1.09", "O–H 1.59", "O–H 1.20", "O–H 1.22"]}, {"between": ["the products' complex", "an adduct"], "is_a_saddle": true, "energy_kJ_per_mol": -18.6, "changing_bonds_ang": ["Si–N 2.90"]}, {"between": ["an adduct", "an adduct"], "is_a_saddle": true, "energy_kJ_per_mol": -17.5, "changing_bonds_ang": ["O–H 1.04", "O–H 1.14", "O–H 1.48", "O–H 1.30"]}, {"between": ["intermediate 4", "an adduct"], "is_a_saddle": true, "energy_kJ_per_mol": -5.9, "changing_bonds_ang": ["N–H 1.07", "O–H 1.51", "O–H 1.25", "O–H 1.03", "O–H 1.18"]}, {"between": ["intermediate 4", "an adduct"], "is_a_saddle": true, "energy_kJ_per_mol": 28.8, "changing_bonds_ang": ["N–H 1.62", "O–H 1.52", "O–H 1.04", "O–H 1.19", "O–H 1.24", "O–H 1.04"]}, {"between": ["the products' complex", "intermediate 1"], "is_a_saddle": false, "energy_kJ_per_mol": 29.1, "changing_bonds_ang": ["Si–N 2.82"]}, {"between": ["intermediate 3", "intermediate 1"], "is_a_saddle": true, "energy_kJ_per_mol": 32.1, "changing_bonds_ang": ["N–H 1.68", "O–H 1.44", "O–H 1.06", "O–H 1.13", "O–H 1.32", "O–H 1.02"]}, {"between": ["the reactants' complex", "an adduct"], "is_a_saddle": true, "energy_kJ_per_mol": 32.5, "changing_bonds_ang": ["Si–O 2.28"]}, {"between": ["intermediate 3", "an adduct"], "is_a_saddle": true, "energy_kJ_per_mol": 39.0, "changing_bonds_ang": ["N–H 1.22", "O–H 1.12", "O–H 1.25", "O–H 1.17", "O–H 1.34", "O–H 1.32"]}]}, "starts_in_the_search": 8664, "series": ["Si–NH₂, with NH₂ or OH on the centre, in which what changes is the number of OH groups on the centre", "Si–NH₂, with NH₂ or F on the centre, in which what changes is the number of F groups on the centre", "Si–NH₂, with NH₂ or NHSiH₃ on the centre, in which what changes is the number of NHSiH₃ groups on the centre", "Si(NH₂)₃ bound to N, in which what changes is the group that leaves", "Si(NH₂)₃–NH₂ with each etchant"], "structures_ang": {"the separate cluster": ["N -1.198 -1.166 0.421", "Si 0.000 -0.001 -0.001", "N 0.064 1.573 0.702", "N -0.334 0.322 -1.661", "N 1.466 -0.730 0.536", "H -1.166 -1.616 1.333", "H -2.162 -1.032 0.125", "H -0.646 2.262 0.464", "H 0.356 1.682 1.670", "H -0.529 -0.448 -2.296", "H 0.169 1.063 -2.143", "H 2.333 -0.197 0.517", "H 1.647 -1.711 0.332"], "the reactants' complex": ["N -1.699 -0.119 -0.873", "Si -0.836 -1.732 -0.788", "N -0.787 -2.480 -2.300", "N -1.773 -2.543 0.396", "N 0.767 -1.337 -0.334", "O 0.900 2.307 1.923", "O -0.565 1.475 -2.953", "O -1.669 1.281 1.562", "O -1.287 -1.142 2.909", "O 1.338 -0.332 2.499", "O 1.849 0.730 -1.904", "O 2.277 2.922 -0.325", "H -2.699 -0.237 -1.082", "H -1.317 0.494 -1.631", "H -0.189 -2.151 -3.055", "H -1.564 -3.039 -2.645", "H -2.791 -2.498 0.320", "H -1.503 -3.501 0.627", "H 1.456 -2.069 -0.514", "H 0.929 -0.966 0.610", "H 2.565 0.370 -2.450", "H 1.033 3.010 2.576", "H 1.422 2.574 1.120", "H 0.366 1.294 -2.680", "H -0.688 2.427 -2.821", "H -1.655 0.435 0.024", "H -0.791 1.710 1.674", "H -1.466 -1.673 2.097", "H -1.621 0.479 2.135", "H 1.274 0.647 2.381", "H -0.320 -0.960 2.871", "H 2.118 -0.485 3.052", "H 1.504 -0.032 -1.361", "H 2.196 2.126 -0.908", "H 3.226 3.014 -0.152"], "saddle 1": ["N -0.611 -0.500 1.536", "Si -0.025 0.085 0.023", "N 1.328 1.151 0.077", "N -1.137 0.315 -1.272", "N 0.811 -1.454 -0.559", "O -3.652 -0.747 -0.529", "O 1.618 -0.920 3.237", "O -1.264 2.220 0.769", "O -3.805 1.354 1.239", "O 1.660 -1.072 -3.260", "O 3.099 -1.804 1.108", "O 2.455 1.429 -2.503", "H -1.036 -1.430 1.522", "H -1.219 0.123 2.065", "H 2.122 0.832 0.636", "H 1.129 2.119 0.327", "H -1.518 1.253 -1.386", "H -0.839 -0.033 -2.185", "H 0.205 -2.281 -0.504", "H 1.120 -1.379 -1.556", "H 1.663 -1.671 0.010", "H -2.741 -0.487 -0.830", "H -3.536 -1.597 -0.079", "H 0.812 -0.726 2.687", "H 1.909 -0.057 3.570", "H -2.208 1.989 0.969", "H -0.918 2.600 1.590", "H -3.847 0.581 0.622", "H -4.524 1.942 0.963", "H 0.900 -1.023 -3.860", "H 1.936 -0.132 -3.114", "H 2.660 -1.520 1.949", "H 3.389 -2.715 1.267", "H 2.052 1.381 -1.595", "H 2.013 2.175 -2.937"], "intermediate 1": ["N -0.282 -0.339 1.713", "Si 0.108 -0.262 0.016", "N 1.498 0.642 -0.528", "N -0.937 -1.034 -1.152", "N 1.186 -1.889 0.170", "O -3.290 -1.653 0.267", "O 1.907 0.680 3.144", "O -0.913 1.333 -0.108", "O -3.393 1.040 0.661", "O -0.931 2.440 -2.479", "O 3.350 -1.409 2.083", "O 1.268 1.051 -3.291", "H -0.319 -1.260 2.149", "H -1.079 0.203 2.043", "H 2.423 0.261 -0.336", "H 1.508 1.636 -0.301", "H -1.401 -0.430 -1.829", "H -0.597 -1.864 -1.637", "H 0.635 -2.702 0.464", "H 1.622 -2.148 -0.721", "H 1.961 -1.784 0.855", "H -2.453 -1.541 -0.266", "H -3.945 -2.002 -0.356", "H 1.099 0.393 2.630", "H 2.147 1.543 2.774", "H -1.875 1.264 0.202", "H -0.923 1.806 -1.003", "H -3.528 1.246 1.599", "H -3.490 0.054 0.587", "H -0.729 3.389 -2.482", "H -0.149 2.001 -2.905", "H 2.943 -0.606 2.492", "H 4.134 -1.084 1.616", "H 1.410 0.803 -2.334", "H 1.034 0.223 -3.737"], "saddle 2": ["N -0.927 -2.229 -0.553", "Si -1.313 -0.511 -0.581", "N -2.913 0.098 -0.361", "N -0.016 0.584 -1.065", "N -1.724 -0.715 -2.574", "O 2.877 0.838 1.233", "O 2.581 -0.300 -1.295", "O -1.237 2.137 2.238", "O 1.290 -1.122 1.914", "O -0.906 -0.388 1.160", "O 1.783 -2.696 -0.140", "O 1.190 3.007 1.187", "H -1.274 -2.812 -1.313", "H -1.173 -2.688 0.325", "H -3.628 0.095 -1.083", "H -3.321 0.163 0.566", "H -0.151 1.110 -1.928", "H 0.256 1.250 -0.343", "H -2.004 0.169 -3.010", "H -0.914 -1.054 -3.102", "H 2.939 0.554 0.293", "H 2.305 1.645 1.221", "H -2.485 -1.378 -2.751", "H 2.945 -0.049 -2.158", "H 1.613 -0.020 -1.305", "H -1.326 2.175 3.204", "H -2.017 2.603 1.895", "H 1.557 -1.811 1.223", "H 1.916 -0.341 1.738", "H 0.256 -0.775 1.575", "H -1.071 0.494 1.564", "H 2.236 -1.996 -0.659", "H 0.821 -2.582 -0.399", "H 0.332 2.764 1.604", "H 1.504 3.780 1.680"], "intermediate 2": ["N 0.990 0.782 1.161", "Si -0.530 1.476 0.583", "N -1.876 0.349 0.396", "N -0.792 3.183 0.523", "N -1.079 1.564 2.579", "O 2.266 0.201 -2.061", "O -0.399 -2.706 -1.695", "O -0.049 1.324 -1.121", "O -1.066 -0.504 -2.853", "O 1.292 -1.918 1.508", "O -1.283 -2.324 0.640", "O 2.062 -2.352 -1.106", "H 1.305 1.095 2.079", "H 1.767 0.915 0.515", "H -2.262 0.322 -0.547", "H -2.656 0.442 1.044", "H -0.486 3.748 -0.264", "H -0.954 3.759 1.343", "H -0.454 2.152 3.138", "H -1.075 0.638 3.018", "H -0.422 -2.339 1.117", "H 1.459 0.650 -1.700", "H 3.015 0.725 -1.740", "H 0.618 -2.611 -1.519", "H -0.826 -2.598 -0.743", "H -0.157 2.130 -1.646", "H -0.668 -1.863 -2.211", "H -0.697 0.185 -2.237", "H -0.616 -0.363 -3.700", "H 1.772 -2.061 2.337", "H -2.022 1.943 2.709", "H 1.160 -0.918 1.425", "H -1.502 -1.339 0.590", "H 1.944 -2.255 -0.130", "H 2.221 -1.430 -1.433"], "saddle 3": ["N 1.025 0.841 1.158", "Si -0.513 1.471 0.561", "N -1.811 0.278 0.370", "N -0.823 3.167 0.496", "N -1.075 1.550 2.554", "O 2.318 0.200 -2.054", "O -0.335 -2.734 -1.699", "O -0.023 1.321 -1.136", "O -0.935 -0.487 -2.949", "O 1.348 -1.856 1.516", "O -1.115 -2.299 0.555", "O 2.202 -2.369 -1.097", "H 1.325 1.169 2.076", "H 1.802 0.989 0.515", "H -2.201 0.263 -0.573", "H -2.595 0.349 1.018", "H -1.242 3.703 1.250", "H -0.814 3.694 -0.372", "H -0.490 2.187 3.103", "H -1.009 0.633 3.007", "H -0.256 -2.285 1.055", "H 1.500 0.625 -1.695", "H 3.051 0.739 -1.722", "H 0.664 -2.658 -1.562", "H -0.756 -2.553 -0.613", "H -0.008 2.149 -1.636", "H -0.593 -1.913 -2.224", "H -0.659 0.200 -2.287", "H -1.888 -0.361 -3.072", "H 1.738 -2.012 2.390", "H -2.041 1.868 2.680", "H 1.221 -0.855 1.432", "H -1.388 -1.305 0.520", "H 2.053 -2.260 -0.131", "H 2.326 -1.446 -1.431"], "intermediate 3": ["N 1.005 0.681 -0.618", "Si 0.207 -0.523 0.356", "N 1.039 -1.949 0.914", "N -0.319 -1.470 -1.297", "N 0.725 0.448 1.969", "O -2.264 2.332 1.137", "O 3.663 0.566 2.040", "O 3.744 -1.515 0.230", "O -1.030 2.526 -1.388", "O -3.475 -0.939 -0.815", "O -2.136 0.444 -2.736", "O -1.384 -0.263 0.786", "H 1.313 0.427 -1.555", "H 1.730 1.252 -0.186", "H 0.785 -2.852 0.516", "H 1.177 -2.067 1.917", "H -0.911 -2.285 -1.110", "H -0.856 -0.866 -1.941", "H 0.355 1.404 1.963", "H 1.754 0.525 2.080", "H -1.997 1.383 1.102", "H -3.232 2.319 1.187", "H 0.356 0.011 2.819", "H 3.802 -0.149 1.372", "H 4.004 1.370 1.621", "H 2.796 -1.752 0.429", "H 4.265 -2.274 0.533", "H -0.273 1.946 -1.111", "H -1.558 2.609 -0.564", "H -4.273 -0.489 -0.500", "H -3.162 -0.408 -1.587", "H -1.795 1.282 -2.324", "H -2.417 0.673 -3.634", "H 0.491 -1.818 -1.821", "H -2.128 -0.579 0.215"], "saddle 4": ["N -0.438 1.749 -0.738", "Si -0.847 0.078 -0.759", "N -1.734 -0.141 0.837", "N -2.023 -0.433 -1.862", "N 0.606 0.468 -3.432", "O 0.151 0.506 2.919", "O -2.423 -2.901 0.960", "O 0.967 2.677 1.490", "O 0.451 -0.894 -0.611", "O 3.465 1.692 0.912", "O 2.137 -0.691 1.374", "O -0.171 -3.595 -0.468", "H 0.144 2.019 -1.533", "H 0.419 1.403 2.600", "H -1.127 0.068 1.659", "H -2.063 -1.130 0.943", "H -2.587 -1.259 -1.668", "H -1.851 -0.330 -2.859", "H 0.307 0.991 -4.258", "H 1.571 0.754 -3.247", "H -1.241 2.382 -0.712", "H -0.011 0.589 3.871", "H -2.564 0.460 0.918", "H 0.120 -2.665 -0.612", "H -1.675 -3.253 0.417", "H 0.737 3.608 1.626", "H 0.653 -0.513 -3.714", "H 1.126 -0.779 0.135", "H -3.224 -3.115 0.457", "H 4.117 1.938 1.584", "H 2.645 2.187 1.152", "H 0.458 2.381 0.681", "H 1.515 -0.395 2.076", "H 2.712 0.097 1.218", "H -0.320 -3.954 -1.356"], "the products' complex": ["N -3.368 -0.315 0.606", "Si -1.391 -0.223 0.696", "N 0.570 -0.211 0.720", "N -1.384 -1.191 -0.996", "N 3.505 -0.677 -1.211", "O -1.431 1.220 -0.289", "O 0.239 1.509 -2.455", "O 0.578 0.045 3.945", "O -1.453 0.607 2.225", "O 2.092 2.156 -0.514", "O -1.369 -1.773 1.462", "O 1.140 -1.120 -2.461", "H -3.728 -1.231 0.323", "H -3.760 -0.130 1.534", "H 0.995 -0.989 0.209", "H 0.893 -0.302 1.689", "H -2.028 -0.773 -1.675", "H -1.675 -2.164 -0.867", "H -1.229 2.043 0.176", "H 4.339 -0.729 -1.801", "H -3.772 0.380 -0.029", "H -0.438 1.415 -1.741", "H 0.998 0.651 0.349", "H 1.277 -1.656 -3.256", "H 1.475 2.029 -1.276", "H -0.198 0.321 3.396", "H 3.686 -1.266 -0.395", "H -1.698 1.542 2.216", "H -0.465 -1.220 -1.474", "H 1.897 3.045 -0.182", "H 3.433 0.287 -0.875", "H 1.048 0.869 4.143", "H -1.387 -1.721 2.427", "H 2.051 -1.018 -2.023", "H 0.559 0.589 -2.595"], "intermediate 4": ["N -1.619 1.760 -1.414", "Si -0.317 0.309 -1.061", "N 0.862 1.115 -2.060", "N 0.959 -1.120 -0.675", "N -1.480 -0.864 -1.610", "O -2.805 0.740 1.873", "O 1.011 -0.372 2.540", "O -2.670 -1.865 0.802", "O -0.396 0.788 0.533", "O 3.207 0.065 0.907", "O 2.561 2.460 -0.237", "O -0.198 -2.686 1.602", "H -2.490 1.618 -0.892", "H -1.881 1.856 -2.401", "H 1.585 0.546 -2.500", "H 1.957 2.061 -0.921", "H 0.583 -1.806 0.000", "H 1.223 -1.647 -1.514", "H -2.625 0.859 2.818", "H -0.197 -3.601 1.919", "H -1.254 2.669 -1.114", "H -1.931 0.855 1.429", "H 0.544 1.807 -2.737", "H 0.682 -1.278 2.349", "H 1.892 -0.311 2.106", "H -1.143 -2.465 1.391", "H -2.261 -0.560 -2.188", "H 0.154 0.359 1.239", "H 3.258 2.904 -0.742", "H 1.836 -0.770 -0.258", "H 3.100 0.976 0.532", "H -1.141 -1.757 -1.966", "H 4.159 -0.074 1.015", "H -2.839 -1.036 1.303", "H -2.325 -1.534 -0.066"]}, "run_times": ["search by a learned potential (OrbMol-v2) plus a model of solvation (35 atoms): 862 s on 32 vCPUs (AMD EPYC).", "convergence of saddles, with the descents to their ends, by B3LYP-D4 in C-PCM water, in PySCF, 14 runs (35 atoms): 314 to 968 s each on 16 vCPUs (AMD EPYC, Intel Xeon).", "relaxation of the lowest candidates by B3LYP-D4 in C-PCM water, in PySCF, 7 runs (35 atoms): 195 to 594 s each on 16 vCPUs (AMD EPYC, Intel Xeon).", "vibrations by B3LYP-D4 in C-PCM water, in PySCF, 10 runs (35 atoms): 786 to 1,336 s each on 32 vCPUs (AMD EPYC, Intel Xeon).", "def2-TZVPD single points in PySCF, in four functionals in SMD water, and in ωB97M-V also in C-PCM and a vacuum, 17 runs (35 atoms): 627 to 937 s each on 8 vCPUs (AMD EPYC, Intel Xeon).", "search by a learned potential (OrbMol-v2) plus a model of solvation, 5 runs (12 to 35 atoms): 99 to 1,205 s each on 16 vCPUs (AMD EPYC).", "relaxed scan of a bond by B3LYP-D4 in C-PCM water, in PySCF (35 atoms): 478 s on 16 vCPUs (AMD EPYC).", "relaxation of the lowest candidates by B3LYP-D4 in C-PCM water, in PySCF, 5 runs (3 to 22 atoms): 17 to 239 s each on 4 vCPUs (AMD EPYC, Intel Xeon).", "vibrations by B3LYP-D4 in C-PCM water, in PySCF, 4 runs (3 to 13 atoms): 7 to 191 s each on 4 vCPUs (AMD EPYC).", "vibrations by B3LYP-D4 in C-PCM water, in PySCF (22 atoms): 265 s on 16 vCPUs (AMD EPYC).", "search by a learned potential (OrbMol-v2) plus a model of solvation, 2 runs (3 to 4 atoms): 10 to 14 s each on 4 vCPUs (AMD EPYC).", "def2-TZVPD single points in PySCF, in four functionals in SMD water, and in ωB97M-V also in C-PCM and a vacuum, 5 runs (3 to 22 atoms): 14 to 389 s each on 4 vCPUs (AMD EPYC, Intel Xeon)."]}